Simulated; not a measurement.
{"formula": "C8H4CaO4", "space_group": "P2_1/c", "property": "band gap", "method": {"name": "HSE06, without phonons or spin–orbit coupling, but for the values that name the coupling", "program": "dft", "known_error": "In our tests on crystals other than halides to which it gave 4 to 6 eV, HSE06 missed 14 measured band gaps by 0.4 eV on average, nearly always too narrow, and 28 edges of absorption by as much, either way."}, "notes": ["HSE06's band edges were sought on its k-mesh, at points where the ground state's bands lie at or near their edges, and where its own levels pointed to a narrower gap. So a place that symmetry doesn't fix is usually taken from those bands, and is only rough.", "Coordinates of k are in the reciprocal axes of the conventional cell."], "structure": {"cell": {"a": 13.388, "b": 6.575, "c": 9.538, "beta": 109.14}, "sites": [["Ca", "4e", 0.0153, 0.0373, 0.3177], ["H", "4e", 0.2807, 0.7137, 0.9921], ["H", "4e", 0.3588, 0.106, 0.7229], ["H", "4e", 0.4624, 0.6457, 0.5583], ["H", "4e", 0.5011, 0.1969, 0.1743], ["C", "4e", 0.1133, 0.6308, 0.5368], ["C", "4e", 0.1579, 0.2067, 0.6675], ["C", "4e", 0.2199, 0.532, 0.5785], ["C", "4e", 0.2419, 0.1606, 0.1435], ["C", "4e", 0.2996, 0.6392, 0.5457], ["C", "4e", 0.343, 0.2424, 0.1757], ["C", "4e", 0.4007, 0.5592, 0.5815], ["C", "4e", 0.4225, 0.1321, 0.1468], ["O", "4e", 0.0647, 0.6384, 0.6296], ["O", "4e", 0.0801, 0.7094, 0.409], ["O", "4e", 0.116, 0.0745, 0.57], ["O", "4e", 0.1332, 0.2244, 0.7834]], "relaxed_in": "r²SCAN+rVV10", "starting_structure": "a measured one from the Crystallography Open Database"}, "values": {"band_gap_eV": 5.16, "gap_type": "indirect, but nearly direct", "valence_top_at": "zone-boundary point k = (0.5, 0.5, −0.5)", "conduction_bottom_at": "near k = (0, 0.25, 0)", "least_direct_gap_eV": 5.19, "least_direct_gap_at": "near k = (0, 0.25, 0)", "band_gap_with_spin_orbit_eV": 5.16}, "ground_state": {"method": "r²SCAN+rVV10", "program": "dft", "energy_above_hull_meV_per_atom": 173, "band_gap_eV": 4.21, "magnetic_order": "none"}, "notes_on_the_results": {"notes": ["Spin–orbit coupling doesn't change the gap in r²SCAN on this structure, and so is taken not to change HSE06's."]}, "run_times": {"this_property": ["HSE06 single point with band energies (68 atoms, 9 k-points, bands at 9 k-points): 45 s on 32 vCPUs (AMD EPYC).", "r²SCAN single point, 2 runs (68 atoms): 8 s (12 k-points) and 20 s (50 k-points) on 16 vCPUs (AMD EPYC).", "r²SCAN single point with band energies, 3 runs (68 atoms, 12 k-points): from 20 s (bands at 24 k-points) to 36 s (bands at 46 k-points) on 16 vCPUs (AMD EPYC), summing to 77 s.", "r²SCAN+SOC single point with band energies (68 atoms, 12 k-points, with a search for the band edges over many further k-points): 34 s on 16 vCPUs (AMD EPYC).", "Together these used 61 vCPU-minutes.", "Of these, the runs added for a study of the band edges with spin–orbit coupling (methods run: r²SCAN, r²SCAN+SOC) used 37 vCPU-minutes.", "A calculation may also rest on runs that weren't added for it."]}}